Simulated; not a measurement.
{"film": "amorphous In–Ga–Zn oxide (In:Ga:Zn = 1:2:1)", "defect": "an added O₂ molecule", "series": "O₂ molecules in amorphous In–Ga–Zn oxide (In:Ga:Zn = 1:2:1), from site to site", "method": "Plane-wave PAW DFT in our DFT code, at the one k-point (¼, ¼, ¼) and at the film's own fixed lattice. r²SCAN found the structures, with the middle of a smooth cutoff at 330 eV in the searches and then at 540 eV. HSE06, DD-PBE0 and HISS are single points at those structures, at 510 eV. DD-PBE0 has 1/ε∞ = 0.287 of exact exchange, by the film's calculated ε∞, and HISS is a double range-separated hybrid. An even number of electrons was relaxed without spin, and then tested for a lower magnetic state in r²SCAN, but not in the hybrids. \"HSE06, relaxed\" is no single point, but has each structure converged again in HSE06. At each charge DFT relaxed starting structures about the site. Where a first round of those gave a form of the wanted sort, with an even number of electrons, a learned potential proposed more. The lowest form of that sort was taken, which needn't be the lowest in the cell. Where hops were searched, it then settled, step by step, into any lower minimum that it reaches with its charge kept, either over less than 0.2 eV or, if that minimum is no hop away, by a way no higher than its lowest hop. The film wasn't annealed about it. The two added O stay bonded: as a molecule at 0, a superoxide at −1 and a peroxide at −2. Unlike other even forms, the molecule was relaxed with spin, as a triplet, and has to keep at least 1.4 of its spin of 2 on its own atoms. Two separate added O may lie lower, and so may the charge −4, as two oxide ions. The first starts lay within about 3.5 Å of the chosen O, and were followed wherever they relaxed to. No dispersion correction was added, which would lower a molecule's energy in the film. Its turning and rattling are treated as harmonic vibrations, which is crude in a wide void. A formation energy has the Fermi level at the same method's conduction edge, counts O from ½O₂ at rest, and has Kumagai and Oba's correction for a charge's images. A level (q/q′) is the Fermi level at which those charges' lowest forms tie. Unless they say otherwise, levels are counted from the same method's conduction edge in the perfect cell, with its atoms at rest, so a positive one is in the band. The valence edge is that cell's highest filled level, and a level under it means that the holes would rather be in the band. Two charges' forms may lie at different places, and what is calculated from both then includes the energy of that move. The edges are from a 2×2×2 mesh through Γ. Electrons that spread over more than a quarter of the atoms are the band's, and give no value. Atoms' charges and spins, lengths and harmonic wavenumbers are r²SCAN's, the last with all but the defect's own atoms held. A free energy adds the ideal gases, those atoms' modes and an O₂'s spin states, less the chosen O's three modes for each O of the film that those atoms include or replace, and no other change in the film's vibrations or edges. To see whether the glass itself had relaxed, each of r²SCAN's forms was undone and relaxed, which can miss a gain. A form one hop away wasn't, and may include one. It's the end of a hop that was recorded, and others may end lower. In, Ga and Zn count as bonded to O, F or N within 2.65, 2.35 and 2.5 Å, and to Cl within 0.35 more. Two anions are bonded within 2.1 Å, or 2.3 with Cl. A metal's count of O leaves out an added O₂. Its bond to O is broken or made if it passes that length by 0.15 Å on both sides. Coordinates are in Å from the middle of the defect's anions, or from the O that has most of a lone hole, as are a form's distances to the chosen site and to other forms. The film's change leaves out any atom that is added or taken out, with its bonds.", "film's_making": "The film is modelled by 8 cubic, periodic and stoichiometric cells of 171 atoms, with no surface and no hydrogen of their own. A learned potential cooled each from a melt, at 10 K/ps from 1,900 to 700 K, at no pressure. r²SCAN relaxed the cells to zero pressure, though a cube keeps a shear stress of about 1 GPa, and aged them: it put a vacancy (neutral, and +2) or a proton at each O, or a hydride beside each metal atom, relaxed, undid that and relaxed again, and kept any form that was over 0.04 eV lower with no O–O or metal–metal bond. A wider search can still find lower ones. A sputtered or ALD film isn't made so, and its structure may differ.", "known_errors": "At 30 sites of ten such defects in three compositions, r²SCAN's search was repeated with up to twice the starts and other random shakes. Of their 55 forms, 51 kept their energy within 0.05 eV. The other four differed by 0.3 to 0.5 eV (20 to 35% of r²SCAN's mean gap), two each way, so a search can miss a lower form. In cells four times as large, relaxed again in r²SCAN at the lower cutoff and with no new search, 55 formation energies moved by 0.13 eV, and 39 levels by 0.12 (root mean squares; both about 9% of that gap). Those of charged added O, of two holes and of two trapped electrons moved by up to 0.5. At the same structures, 16 r²SCAN levels differed in VASP by 0.04 eV, and 47 formation energies by 0.08 (root mean squares; 3 and 6% of that gap). From each method's conduction edge, 27 two-electron levels of added O, and of N, F or Cl in an O's place, lay on average 0.60 eV higher in r²SCAN than in the RPA with G₀W₀'s edge, and 0.42 higher in HSE06 (20 and 14% of G₀W₀'s gap). DD-PBE0's and HISS's differed from the RPA's by 2 and 4% of it (root mean squares).", "lab_check": "No energy or level of this defect in an amorphous film was compared with a measurement, so those and their trends with composition are unchecked. We found no sound measured energy of a peroxide of In, Ga or Zn. In crystals, the enthalpies of making Li₂O₂, SrO₂ and BaO₂ from their metals' oxides and O₂ were compared with measured ones, at 298 K and with r²SCAN's harmonic modes. HSE06's were too high by 0.29 eV for each added O (a root mean square; 49% of their size), which misses our bar of 0.2 eV, DD-PBE0's by 49%, HISS's by 41% and r²SCAN's by 27%. HSE06's changes between metals were off by 17% of the measured changes, within our bar of 50%. HSE06's gap of amorphous InGaZnO₄ is 21% under measured ones, and DD-PBE0's and HISS's are 8 to 9% over.", "cell": {"atoms": "In18 Ga36 Zn18 O99", "side_Å": 12.81, "film's_density_g/cm³": 5.66}, "site": "cell 7, site 85, an O that was chosen beside its cell's widest void", "cell's_gap_eV": {"r²SCAN": 1.63, "HSE06": 2.77, "DD-PBE0": 3.84, "HISS": 3.74, "HSE06, relaxed": 2.82}, "calculated_static_permittivity_in_the_correction": 12.2, "charges": [{"charge": "0", "starting_structures": "28", "it_is": "a triplet O₂ molecule", "bonds": ["O–O at 1.211 Å"], "its_anions": [{"atom": "O", "its_metals_(and_how_many_O_each_has)": "Zn at 2.37 Å (4 O)", "Bader_charge_e": -0.11, "spin": 0.85}, {"atom": "O", "its_metals_(and_how_many_O_each_has)": "none", "Bader_charge_e": -0.03, "spin": 0.93}], "from_the_chosen_site_Å": 2.72, "film's_change": {"furthest_move": "Ga by 1.31 Å", "move_over_0.5_Å": "1 Ga, 1 In and 2 O", "bonds_broken": "1 In–O, 2 Ga–O and 1 Zn–O", "bonds_made": "2 In–O and 1 Ga–O"}, "atoms_within_3.5_Å_xyz": "O -0.57 0.20 -0.04; O 0.57 -0.20 0.04; Zn -2.03 0.16 1.83; O -0.39 -0.27 2.71; O 0.14 2.72 -0.75; Ga 1.00 2.52 0.81; O -0.26 -2.72 0.83; O -0.59 -2.11 -1.92; Ga 1.32 -2.62 -0.07; O 2.48 1.41 0.72; O 0.61 0.29 -2.87; O -2.69 -1.30 0.65; O -2.17 0.71 -2.07; Ga -1.04 -0.57 -2.86; Ga -1.45 2.31 -1.55; O 2.23 -1.87 -1.50; Zn 0.14 -2.13 2.60; O 2.43 -2.02 1.25; Zn 3.28 -0.30 1.03", "its_own_atoms'_wavenumbers_cm⁻¹": [1529, 249, 208, 148, 133, 121], "formation_energy_eV": {"r²SCAN": 0.83, "HSE06": 1.24, "DD-PBE0": 1.18, "HISS": 1.04, "HSE06, relaxed": 1.21}, "to_add_for_a_free_energy_eV": {"against": "0.2 bar of O₂", "100 °C": 0.65}}, {"charge": "−1", "starting_structures": "14", "it_is": "a superoxide ion", "bonds": ["O–O at 1.334 Å"], "its_anions": [{"atom": "O", "its_metals_(and_how_many_O_each_has)": "Ga at 1.97 Å (4 O), Ga at 2.21 Å (5 O)", "Bader_charge_e": -0.49, "spin": 0.37}, {"atom": "O", "its_metals_(and_how_many_O_each_has)": "Zn at 2.31 Å (4 O)", "Bader_charge_e": -0.36, "spin": 0.47}], "from_the_chosen_site_Å": 3.06, "film's_change": {"furthest_move": "O by 0.70 Å", "move_over_0.5_Å": "5 O, 2 Ga and 1 Zn", "bonds_broken": "1 In–O, 4 Ga–O and 1 Zn–O", "bonds_made": "2 Ga–O and 1 Zn–O"}, "atoms_within_3.5_Å_xyz": "O 0.65 -0.05 0.16; O -0.65 0.05 -0.16; Ga 0.85 1.57 1.27; Ga 1.41 -2.10 -0.15; Zn -1.84 0.27 1.81; O 0.27 2.56 -0.33; O -0.17 -1.97 -1.76; O -0.03 0.13 2.67; O 0.03 -2.57 0.98; Ga -0.73 -0.43 -2.69; O -2.52 -1.26 0.82; O -1.93 0.90 -2.12; Ga -1.18 2.41 -1.43; O 0.88 0.49 -2.89; O 2.68 1.42 1.05; O 2.64 -1.31 -1.35; In -1.64 -2.84 -0.36; Zn 0.32 -1.96 2.74", "its_own_atoms'_wavenumbers_cm⁻¹": [1124, 475, 319, 298, 239, 224], "highest_filled_Kohn–Sham_level,_where_it's_over_the_valence_edge_and_lies_at_the_defect,_from_the_conduction_edge_eV": {"r²SCAN": -1.33, "HSE06, relaxed": -2.42}, "formation_energy_eV": {"r²SCAN": 0.17, "HSE06": 0.42, "DD-PBE0": -0.05, "HISS": -0.06, "HSE06, relaxed": 0.36}, "of_which_the_images'_correction_in_r²SCAN_eV": 0.08, "to_add_for_a_free_energy_eV": {"against": "0.2 bar of O₂"}}, {"charge": "−2", "starting_structures": "40", "it_is": "a peroxide ion", "bonds": ["O–O at 1.471 Å"], "its_anions": [{"atom": "O", "its_metals_(and_how_many_O_each_has)": "Ga at 1.97 Å (4 O), Ga at 2.03 Å (4 O)", "Bader_charge_e": -0.73}, {"atom": "O", "its_metals_(and_how_many_O_each_has)": "Ga at 1.90 Å (3 O), Zn at 2.14 Å (3 O)", "Bader_charge_e": -0.7}], "from_the_chosen_site_Å": 3.28, "film's_change": {"furthest_move": "In by 0.86 Å", "move_over_0.5_Å": "2 In, 9 O, 3 Ga and 1 Zn", "bonds_broken": "2 In–O, 5 Ga–O and 1 Zn–O", "bonds_made": "1 In–O, 3 Ga–O and 2 Zn–O"}, "its_own_atoms'_wavenumbers_cm⁻¹": [883, 578, 447, 379, 328, 244], "highest_filled_Kohn–Sham_level,_where_it's_over_the_valence_edge_and_lies_at_the_defect,_from_the_conduction_edge_eV": {"r²SCAN": -0.86, "HSE06, relaxed": -2.0}, "formation_energy_eV": {"r²SCAN": -0.22, "HSE06": -0.26, "DD-PBE0": -1.2, "HISS": -1.22, "HSE06, relaxed": -0.35}, "of_which_the_images'_correction_in_r²SCAN_eV": 0.4, "to_add_for_a_free_energy_eV": {"against": "0.2 bar of O₂"}}], "between_the_charges'_forms_in_r²SCAN_Å": {"0 and −1": 0.3, "0 and −2": 0.7, "−1 and −2": 0.6}, "levels_from_the_conduction_edge_eV": {"(0/−2)": {"r²SCAN": -0.52, "HSE06": -0.75, "DD-PBE0": -1.19, "HISS": -1.13, "HSE06, relaxed": -0.78}, "(0/−1)": {"r²SCAN": -0.65, "HSE06": -0.82, "DD-PBE0": -1.23, "HISS": -1.1, "HSE06, relaxed": -0.85}, "(−1/−2)": {"r²SCAN": -0.39, "HSE06": -0.68, "DD-PBE0": -1.15, "HISS": -1.17, "HSE06, relaxed": -0.71}}, "correlation_energy_U,_the_second_electron's_level_less_the_first's_eV": {"r²SCAN": 0.26, "HSE06": 0.14, "DD-PBE0": 0.08, "HISS": -0.07, "HSE06, relaxed": 0.14}, "stablest_of_these_charges_at_the_conduction_edge,_before_any_hop": {"r²SCAN": "−2", "HSE06": "−2", "DD-PBE0": "−2", "HISS": "−2", "HSE06, relaxed": "−2"}, "those_methods_agree_on_it": true, "notes": ["At charge 0, the film doesn't go back once the defect is undone, but in r²SCAN stays 0.29 eV over where it began.", "At charge −1, the film doesn't go back once the defect is undone, but in r²SCAN stays 0.17 eV over where it began.", "At charge −2, the film doesn't go back once the defect is undone, but in r²SCAN stays 0.44 eV over where it began."], "note_on_the_runs": "A run of rough relaxations has up to four, with the time of all and the steps of the longest.", "run_times": ["rough r²SCAN relaxations of a search, in our DFT code, 8 runs (171 to 173 atoms): 40 to 1,304 s each on 8 vCPUs (AMD EPYC, Intel Xeon).", "rough r²SCAN relaxations of a search, in our DFT code, 32 runs (171 to 173 atoms): 63 to 2,468 s each on 4 vCPUs (AMD EPYC, Intel Xeon).", "relaxations with a learned potential, and not DFT, 2 runs (173 atoms): 8 s each on one shared H100.", "r²SCAN relaxation and single point, in our DFT code (173 atoms): 673 s on 16 vCPUs (Intel Xeon).", "single points in HSE06, DD-PBE0, HISS, with the search for lower states, in our DFT code, 3 runs (173 atoms): 59 to 157 s each on one H100.", "HSE06 relaxation and single point, in our DFT code, 3 runs (173 atoms): 23 to 56 s each on one H100.", "r²SCAN force constants by finite differences, in our DFT code, 4 runs (171 to 173 atoms): 356 to 2,132 s each on 8 vCPUs (AMD EPYC, Intel Xeon).", "r²SCAN relaxation and single point, in our DFT code, 5 runs (171 to 173 atoms): 162 to 533 s each on 8 vCPUs (AMD EPYC, Intel Xeon).", "the molecule O₂ in each method, in our DFT code (2 atoms): 88 s on one H200.", "r²SCAN relaxation and single point, in our DFT code (171 atoms): 12 s on one H200.", "single points in HSE06, DD-PBE0, HISS, with the search for lower states, in our DFT code (171 atoms): 53 s on one H200.", "HSE06 relaxation and single point, in our DFT code (171 atoms): 22 s on one H200.", "single points in r²SCAN, HSE06, DD-PBE0, HISS, with the search for lower states, in our DFT code (171 atoms): 122 s on one H200.", "single points in HSE06, with the search for lower states, in our DFT code (171 atoms): 40 s on one H200."]}